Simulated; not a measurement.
{"material": "amorphous Si₂N₂O", "defect": "interstitial K", "method": "These results are calculated by density functional theory, in the hybrid HSE06 unless a key names another functional. The film is modelled by 6 periodic cells, with no surface, which were chosen from 32 for a low energy, a wide gap and few dangling bonds. First the learned potential PET-MAD-S 1.6 quenched 1 from the melt at about 60 K/ps, with springs to keep hot anions from pairing; learned NEP potentials quenched 5 from the melt at about 4 K/ps and a chosen density, with springs against gas molecules, and the learned PET-MAD-S 1.6 annealed those. r²SCAN then aged each by keeping whichever of over 100 local disturbances lowered it, and r²SCAN+rVV10 relaxed it to zero stress. Plain r²SCAN then relaxed its atoms once more. Each site is a random hollow of a cell. The film only relaxes about the defect, and isn't melted or annealed with it, so an impurity that was there during growth may be bonded otherwise. The search can move the defect by a bond or more, and to another place at each charge. Our plane-wave PAW DFT code relaxed each charge at fixed volume and spin, first in r²SCAN (500 eV) from distorted starts and from the neighbouring charges' structures, and then in HSE06 (450 eV) from the best of those, at the k-point (¼, ¼, ¼), with Γ too for the band edges. Spin–orbit coupling and zero-point motion are left out. Charged cells have Kumagai and Oba's correction, and vertical levels that of Gake et al., both in our own code, with the film's dielectric constants from perturbation theory in r²SCAN, at Γ in one to three of its cells.", "known_error": "In our tests, mostly on vacancies, H and main-group guests in oxides and nitrides, a site's thermodynamic level in HSE06 moved by 0.05 eV in VASP at the same structures (root mean square), by 0.2 in a cell four times as large, and by 0.2 with 60% more starts, which moved a mean of six sites by 0.1. Most hardly moved, and a few by 1 eV or more. Those starts moved HSE06's vertical levels by 0.4 eV, and formation energies in both HSE06 and r²SCAN by 0.2, apart from two sites in Si₃N₄. Where we compared them, HSE06's gaps of such cells lay from about 1.5 eV under measured ones (SiO₂ and AlN) to about 1 over (Nb₂O₅), so whether a level near an edge is in a real film's gap isn't settled.", "check_against_measurements": "We found no measured level of an identified defect in an amorphous nitride. In HSE06, eleven vertical levels in amorphous oxides were 0.9 eV from measured absorption, photoemission and detrapping energies (root mean square), which misses our bar of 0.6, though an absorption also has the attraction that these leave out. The error in a change was 1.2 eV, against 2.1 for predicting none. HSE06's thermodynamic levels in two silicate glasses failed against redox potentials in melts: under 80% of pairs were in order, and changes were worse than predicting none. A melt compensates each charge and these cells don't, and the errors follow the defect's charge, by about 1 eV for each unit.", "definitions": "A level is the Fermi level at which two relaxed charges are equal in energy, whatever barrier lies between them. A vertical level keeps the atoms of its first charge, and has no attraction between electron and hole. Each method's edges are its own highest filled and lowest empty levels of the same cell with nothing added. They can be tail states, and they and the film's own traps can lie on the miscoordinated atoms that a fast quench leaves. U is the level at which a charge gains an electron less that at which it loses one. It is given only at sites where every carrier is on or beside the defect, and the spin on the K changes in both steps with no bond between anions made or broken, so its mean needn't be the difference of the mean levels. A carrier counts as spread if under about half of it lies in a sphere of 15 atoms' volume. So small a cell can't hold a shallow, hydrogen-like state. A state with no unpaired electron is spin-restricted. Each method has its own state of each charge, which is the lowest that it found, except that one with a spread carrier has to be 0.7 eV lower to count, and one with a carrier trapped elsewhere 0.5 eV. Charges that weren't tried can be lower, as the film itself can trap further carriers. A bond is any contact within 0.45 Å of the covalent radii's sum that no third atom bridges at over 80°. Formation energies have the Fermi level at the method's own valence edge, and exchange atoms with bcc K. They leave out what the glass itself gained, where undoing the defect shows a gain. If the K held all the change, its formal valence would be the charge. An atom's spin or share is that in its Voronoi cell.", "charges_tried": ["+1", "0"], "site": "2 of 6", "place_angstrom": [2.13, 1.44, 5.47], "the_host_cells_atoms_by_number_of_bonds_in_r2scan": {"N": {"3": 44}, "O": {"2": 21, "3": 1}, "Si": {"4": 43, "5": 1}}, "structure_before_relaxing_made_from_the_r2scan_host": {"lattice_angstrom": [[11.263, -0.016, 0.034], [-0.017, 10.903, 0.056], [0.034, 0.056, 10.665]], "positions_angstrom": {"N1": [6.02, 0.72, 3.54], "N2": [8.65, 7.94, 7.77], "N3": [4.71, 7.51, 4.01], "N4": [7.74, 3.04, 8.18], "N5": [6.32, 3.41, 5.76], "N6": [2.37, 7.29, 5.45], "N7": [6.5, 10.7, 0.97], "N8": [9.62, 5.68, 1.91], "N9": [10.69, 3.6, 8.2], "N10": [6.73, 6.62, 5.93], "N11": [1.25, 10.53, 1.09], "N12": [2.36, 8.03, 0.31], "N13": [1.79, 3.39, 8.07], "N14": [4.74, 6.95, 9.86], "N15": [2.64, 7.97, 8.29], "N16": [6.69, 5.69, 8.48], "N17": [4.61, 8.49, 6.54], "N18": [7.08, 6.24, 0.83], "N19": [3.99, 10.61, 2.2], "N20": [11.16, 1.14, 9.6], "N21": [6.16, 3.87, 10.51], "N22": [10.05, 3.63, 3.53], "N23": [0.13, 8.1, 6.72], "N24": [7.45, 0.67, 6.04], "N25": [9.88, 1.01, 4.5], "N26": [3.45, 3.3, 0.99], "N27": [0.91, 2.76, 0.24], "N28": [10.05, 10.53, 7.37], "N29": [9.3, 9.41, 5.38], "N30": [0.41, 9.38, 9.29], "N31": [7.08, 8.58, 10.02], "N32": [9.05, 10.04, 9.87], "N33": [0.37, 3.45, 5.36], "N34": [3.88, 5.75, 7.33], "N35": [4.93, 4.99, 4.56], "N36": [2.87, 6.47, 2.73], "N37": [0.07, 6.18, 4.13], "N38": [4.34, 9.75, 10.13], "N39": [4.14, 2.52, 3.79], "N40": [4.3, 4.11, 8.98], "N41": [4.5, 10.82, 5.25], "N42": [9.05, 2.83, 6.14], "N43": [6.81, 9.15, 4.66], "N44": [0.33, 7.7, 1.61], "O45": [0.87, 5.58, 6.73], "O46": [2.13, 9.99, 6.81], "O47": [8.67, 4.71, 10.08], "O48": [5.34, 8.25, 1.4], "O49": [2.15, 9.01, 3.32], "O50": [10.62, 1.09, 1.84], "O51": [9.45, 7.24, 10.31], "O52": [1.65, 5.37, 0.57], "O53": [4.24, 11.06, 7.78], "O54": [6.55, 0.19, 8.98], "O55": [9.15, 7.69, 3.39], "O56": [7.66, 3.94, 2.01], "O57": [3.64, 3.22, 6.32], "O58": [5.13, 4.85, 2.14], "O59": [8.9, 5.35, 7.1], "O60": [8.79, 10.11, 2.89], "O61": [8.21, 1.54, 2.19], "O62": [2.38, 0.68, 3.57], "O63": [4.5, 1.57, 9.88], "O64": [5.68, 2.27, 1.63], "O65": [7.86, 5.13, 4.17], "O66": [1.39, 3.97, 2.74], "Si67": [9.17, 3.78, 7.54], "Si68": [4.98, 9.83, 1.1], "Si69": [5.76, 7.96, 5.31], "Si70": [3.78, 10.08, 6.59], "Si71": [7.27, 4.25, 9.29], "Si72": [7.35, 10.28, 10.2], "Si73": [10.47, 6.95, 2.75], "Si74": [2.31, 10.43, 2.49], "Si75": [4.16, 0.69, 3.67], "Si76": [7.44, 2.35, 6.53], "Si77": [3.55, 8.22, 9.74], "Si78": [7.74, 6.49, 7.34], "Si79": [1.84, 6.79, 1.35], "Si80": [8.65, 8.37, 9.45], "Si81": [8.77, 5.95, 0.44], "Si82": [2.97, 7.76, 3.92], "Si83": [6.52, 4.7, 1.21], "Si84": [4.6, 3.12, 10.29], "Si85": [6.26, 10.78, 5.0], "Si86": [4.7, 3.4, 5.12], "Si87": [1.82, 3.86, 1.15], "Si88": [3.39, 7.29, 6.86], "Si89": [8.44, 8.99, 4.02], "Si90": [8.8, 4.58, 2.96], "Si91": [10.44, 10.63, 9.03], "Si92": [3.3, 4.08, 7.65], "Si93": [0.54, 2.77, 9.19], "Si94": [6.69, 1.04, 2.08], "Si95": [9.17, 0.13, 5.87], "Si96": [4.92, 0.19, 9.16], "Si97": [4.42, 5.98, 3.3], "Si98": [4.96, 5.7, 8.7], "Si99": [6.57, 5.06, 5.15], "Si100": [0.39, 1.11, 0.57], "Si101": [9.43, 0.71, 2.86], "Si102": [6.05, 7.44, 0.16], "Si103": [0.29, 4.42, 3.88], "Si104": [0.62, 4.0, 6.96], "Si105": [0.92, 8.96, 0.34], "Si106": [0.73, 6.83, 5.68], "Si107": [1.29, 8.92, 7.8], "Si108": [9.85, 8.82, 6.84], "Si109": [4.48, 3.11, 2.29], "Si110": [10.15, 2.64, 4.91], "K111": [2.13, 1.44, 5.47]}}, "gap_in_hse06_ev": 4.63, "gap_in_r2scan_ev": 3.67, "levels": [{"charges": "+1/0", "above_valence_edge_in_hse06_ev": 3.82, "below_conduction_edge_in_hse06_ev": 0.8, "above_valence_edge_in_r2scan_ev": 3.08, "notes_on_hse06": ["Here a carrier lies mainly on the film's atoms beyond the defect's first neighbours at charge 0, in a trap that the film has anyway or that the defect made."]}], "states_in_hse06": [{"charge": "+1", "unpaired_electrons": 0, "lowest_of_the_charges_tried_at_fermi_levels": "below 3.82 eV", "formation_energy_in_r2scan_ev": -3.68, "correction_included_in_hse06_ev": 0.49, "bonds_of_the_added_K": "O at 2.48, O at 2.50, N at 2.65, O at 2.78, N at 3.05 Å", "unpaired_electrons_tried_in_either_method": [0], "starts": {"HSE06": 1, "r²SCAN": 7}, "largest_force_ev_per_angstrom": 0.014, "relaxed_positions_of_atoms_that_moved_over_0.15_angstrom": {"K111": [1.66, 1.29, 5.82]}}, {"charge": "0", "unpaired_electrons": 1, "carriers": "some trapped elsewhere in the film", "lowest_of_the_charges_tried_at_fermi_levels": "above 3.82 eV", "formation_energy_in_r2scan_ev": -0.61, "bonds_of_the_added_K": "O at 2.47, O at 2.49, N at 2.63, O at 2.76, N at 3.04 Å", "atoms_with_most_spin": [{"atom": "Si105", "spin": 0.51, "from_the_added_atom_angstrom": 6.1, "bonds": "N at 1.78, N at 1.85, N at 1.98, N at 2.03 Å"}, {"atom": "N44", "spin": 0.1, "from_the_added_atom_angstrom": 6.3, "bonds": "Si at 1.68, Si at 1.72, Si at 2.03 Å"}], "unpaired_electrons_tried_in_either_method": [1], "starts": {"HSE06": 2, "r²SCAN": 15}, "largest_force_ev_per_angstrom": 0.024, "relaxed_positions_of_atoms_that_moved_over_0.15_angstrom": {"N11": [1.38, 10.61, 1.06], "N30": [0.47, 9.47, 9.11], "N44": [0.36, 7.63, 1.79], "O46": [2.22, 9.9, 6.65], "Si105": [0.75, 9.02, 0.36], "K111": [1.69, 1.29, 5.83]}}]}